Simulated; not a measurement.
{"formula": "K4Sc3US8", "space_group": "R-3m", "property": "relaxed structure and formation energy", "method": {"name": "r²SCAN", "program": "dft", "known_error": "On compounds of Pa to Cm in our tests, with or without rVV10, it missed over 50 measured formation enthalpies by 0.07 to 0.08 eV per atom and 147 volumes by 2.2% on average. Its competing phases and elements may have used any of our builds. Put on one zero, their energies agreed within 0.13 meV per atom in nine of ten, but about one magnetic run in fifty ended in another state."}, "notes": ["A learned potential took the relaxation's first steps, and DFT finished it. No distortion of lower symmetry was looked for, except any that an order of spins or orbitals brings, so the crystal may be unstable against one.", "The values with spin–orbit coupling rest on a further run, with no atom moved and the spins started along c. All the others leave it out. With Pa to Cm we haven't tested the coupling's effect on the formation energy against measurement, and it can differ much between functionals and between programs.", "The hull is built from a list of measured and predicted phases of these elements, in the same method. Most of those were relaxed by a learned potential and then loosely by DFT, which in a few left the potential's cell as it was.", "In our tests the cohesive energies of 22 transition metals missed by 0.4 eV per atom on average, and a compound carries its elements' errors in proportion.", "In our tests the cohesive energies of Th to Cm missed by up to 1 eV per atom.", "A label such as K1 counts that element's sites, in the structure's order.", "The formation energy is relative to bcc K, hcp Sc (ferromagnetic in r²SCAN, unlike the real metal; the moments lower that metal by about 40 meV per Sc atom), α-U and orthorhombic S₈.", "Our list of phases has no other structure of this formula, so none was compared.", "A partly filled 5f shell has several states in r²SCAN, and a calculation can end in one that is up to 0.1 eV per atom above the lowest, with another gap and another ranking of the magnetic orders.", "The moments on uranium are the spins alone, without the orbital moment, which opposes the spin and is usually as large or larger. The real moments on uranium, and their order, may be quite different, or they may vanish.", "Uranium has no stable isotope, so this crystal is radioactive.", "r²SCAN can give a metal moments that are too large, or that the real one lacks, and can choose the wrong order."], "caution": "Some of these results are doubtful; see the notes after them.", "structure": {"cell": {"a": 7.814, "c": 21.868}, "sites": [["K", "3a", 0, 0, 0], ["K", "9e", 0.5, 0, 0], ["Sc", "9d", 0.5, 0, 0.5], ["U", "3b", 0, 0, 0.5], ["S", "6c", 0, 0, 0.2307], ["S", "18h", 0.1595, 0.8405, 0.1007]], "relaxed_in": "r²SCAN", "before_relaxation": {"source": "a calculated one from the Alexandria database", "space_group": "R-3m", "cell": {"a": 7.797, "c": 22.009}, "sites": [["K", "3a", 0, 0, 0], ["K", "9e", 0.5, 0, 0], ["Sc", "9d", 0.5, 0, 0.5], ["U", "3b", 0, 0, 0.5], ["S", "6c", 0, 0, 0.2305], ["S", "18h", 0.1618, 0.8382, 0.1011]]}}, "values": {"formation_energy_eV_per_atom": -1.959, "energy_above_hull_meV_per_atom": 18, "cohesive_energy_eV_per_atom": 4.75, "band_gap_eV": 0.0, "states_at_fermi_level_per_eV_per_atom": 0.08, "unenhanced_sommerfeld_coefficient_mJ_per_K2_per_mol_of_atoms": 0.2, "density_g_per_cm3": 3.39, "volume_Å3_per_atom": 24.09, "magnetic_order": "ferromagnetic", "kind_of_order_is_decided_in_this_method": false, "net_moment_μB_per_formula_unit": 3.0, "formation_energy_with_spin_orbit_eV_per_atom": -1.956, "band_gap_with_spin_orbit_eV": 0.0, "states_at_fermi_level_with_spin_orbit_per_eV_per_atom": 0.1, "dimensions_of_bonding": 3, "is_polar": false, "nearest_neighbours_Å": {"Sc–S": 2.64, "U–S": 2.76, "K–S": 3.08}, "neighbours": {"K1": "6 S at 3.08 Å", "K2": "6 S (2 at 3.18 and 4 at 3.19 Å) [KS₆ octahedron, angles 76 to 104°]", "Sc": "6 S (4 at 2.64 and 2 at 2.65 Å) [ScS₆ octahedron, angles 85 to 95°]", "U": "6 S at 2.76 Å [US₆ octahedron, angles 85 to 95°]", "S1": "3 Sc at 2.65 Å and 3 K at 3.18 Å", "S2": "2 Sc at 2.64 Å, 1 U at 2.76 Å and 3 K (1 at 3.08 and 2 at 3.19 Å)"}, "shortest_distances_of_other_pairs_Å": {"K–K": 3.91, "Sc–Sc": 3.91, "Sc–U": 3.91}, "lowest_mixture_of_other_formulas": [{"formula": "KScS2", "space_group": "R-3m", "share_of_atoms": 0.75, "formation_energy_eV_per_atom": -2.033}, {"formula": "KUS2", "space_group": "R-3m", "share_of_atoms": 0.25, "formation_energy_eV_per_atom": -1.811, "structure_is_from": "Alexandria"}], "energy_above_that_mixture_meV_per_atom": 18}, "notes_on_the_results": {"notes": ["The states at the Fermi level are averaged over about 0.1 eV. Its bands overlap so little that this average may be what gives it most of them, so they and the Sommerfeld coefficient are only rough.", "Through its 6 S, Sc shares edges with 4 Sc and 2 U. Through its 6 S, U shares edges with 6 Sc. That count leaves out K.", "The magnetic order is undecided, since the lowest states are too close to rank with confidence.", "It has no gap, as the valence and conduction bands overlap, by at least 0.07 eV. r²SCAN puts the filled 5f levels of uranium too high and the empty ones too low, which can close a gap, and then makes its magnetic order unreliable.", "With spin–orbit coupling it has no gap, as the valence and conduction bands, of both spins together, overlap by at least 0.12 eV. Without it there is none, as they overlap by at least 0.07 eV. The two overlaps come from different k-points, so a change in them needn't all be the coupling's.", "Its bands, in r²SCAN, touch or overlap only slightly, and that functional can close a real gap."]}, "run_times": {"relaxation_and_ground_state": ["The learned potential PET-OMat, first guess at the structure, which DFT may not use (16 atoms): 8 s on 4 vCPUs (AMD EPYC).", "r²SCAN single point, 2 runs (16 atoms): 17 s (108 k-points, light settings) and 20 s (3×3×3 k-mesh, spin-polarised) on 4 vCPUs (Intel Xeon).", "r²SCAN single point, 9 runs (spin-polarised): from 5 s (16 atoms, 98 k-points, light settings) to 1.8 min (32 atoms, 392 k-points) on 16 vCPUs, summing to 5.0 min.", "r²SCAN relaxation (16 atoms, 100 k-points, spin-polarised, 5 steps): 1.9 min on 16 vCPUs (Intel Xeon).", "r²SCAN single point, 2 runs (32 atoms, spin-polarised, light settings): 45 s (64 k-points) and 2.0 min (54 k-points) on 16 vCPUs.", "r²SCAN single point with band energies, 4 runs (16 atoms, 784 k-points, spin-polarised): from 26 s (bands at 90 k-points) to 82 s (bands at 22 k-points) on 16 vCPUs, summing to 3.5 min.", "r²SCAN single point with density of states (16 atoms, 4×4×4 k-mesh, 8×8×8 k-mesh for the density of states, spin-polarised): 24 s on 16 vCPUs (Intel Xeon).", "r²SCAN+SOC single point with density of states (16 atoms, 4×4×4 k-mesh, 8×8×8 k-mesh for the density of states): 63 s on 16 vCPUs (Intel Xeon).", "r²SCAN+SOC single point with band energies (16 atoms, 4×4×4 k-mesh, bands at 16 k-points): 51 s on 16 vCPUs (Intel Xeon).", "Together these used 4.1 vCPU-hours."]}}